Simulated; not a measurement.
{"material": "amorphous SiO₂/largely crystalline HfO₂ with an oxide layer of 50% Li and 50% Ta", "family": "dipole layers between amorphous silica and largely crystalline hafnia", "design": {"dopant": "Li", "codopant": "Ta", "share": 50}, "added_cations_1e14_per_cm2": {"Li": 3.63, "Ta": 3.63}, "method": "Learned potentials made this structure. NEP89 quenched the two films, and PET-MAD relaxed them, and then, with every mass set to 25 u, melted the middle of the stack at 5000 K, held it at 3200 K for 4.5 ps, cooled it to 1400 K in 9 ps and then to 100 K, and relaxed it. r²SCAN at 500 eV (PAW, Γ point, dipole correction) then relaxed it for up to 12 steps, towards 0.12 eV/Å. Atoms tagged 0 stayed where the potentials put them, and those tagged 2 moved as one body. The undoped stacks' and crystalline oxides' values were calculated beforehand in the DFT code, with the same PAW files. A threshold shift is the vacuum step of a blank, which is the same stack with a layer of HfO₂, less this stack's.", "check_against_measurements": "This method missed its check: for six elements, differences between mean shifts were 0.32 V off, where 0.25 was allowed and predicting no change gives 0.44. That supports a large change's direction, and not its size. The other quantities are unchecked. No measured shift was compared for Li.", "limits": "There is no silicon channel, gate metal or fixed charge, and the layer was put at the interface by hand. The potentials have no explicit long-range electrostatics. PET-MAD's energies favour large dipoles more than r²SCAN's do, so it probably exaggerates differences between layers. The slab's free faces can set its gap. The melt's height is fixed by an assumed volume for each oxide, which the added thickness mostly repeats.", "note": "This is one small glass. Its step scatters from glass to glass by 0.6 to 1.2 V, depending on the layer, so only the mean of many is a prediction. A state's shares are as the DFT code divides it among the atoms, and another division would give other shares.", "zero_of_the_shifts": "The blank only adds HfO₂ to HfO₂, which should shift nothing, yet its vacuum step lies 0.26 ± 0.05 V from that of the stack with no layer, for an unknown cause. So the zero of these shifts is unsure by about that much, and those from the blank were mostly more negative than the measured ones.", "threshold_shift_of_all_cells_V": {"mean": -0.584, "standard_error": 0.069, "cells": 128, "mean_from_the_stack_with_no_layer": -0.319}, "r2SCAN": {"vacuum_step_hafnia_less_silica_eV": 0.278, "slab_gap_eV": 3.393, "highest_filled_state_shares": {"Si": 0.0, "O": 0.95, "Hf": 0.04, "Ta": 0.0, "Li": 0.0}, "lowest_empty_state_shares": {"Si": 0.03, "O": 0.36, "Hf": 0.03, "Ta": 0.58, "Li": 0.0}, "threshold_shift_V": -1.751, "largest_force_left_eV_per_angstrom": 0.397, "dopants": {"Li": {"effective_coordination_number": 3.14, "oxygen_bond_angstrom": 1.972, "share_of_its_oxygens_on_Si": 0.29, "share_of_its_oxygens_on_Hf": 0.71}, "Ta": {"effective_coordination_number": 4.73, "oxygen_bond_angstrom": 1.915, "share_of_its_oxygens_on_Si": 0.31, "share_of_its_oxygens_on_Hf": 0.5}}, "Si_O_Si_bridges": 45, "oxygens_on_one_Si": 7, "O_O_bonds": 0}, "structure_from_the_learned_potentials": {"cell_angstrom": [10.5, 10.5, 29.0], "elements": "Si Si O O O O O Si O O Si O O O Si O O O Si O O Si Si O O O O Si O O O O Si O Si O Si O Si O O O O O Si O Si Si Si O O Si Si O O O O O O Si O O O O O Si O Si Si O Si O O O O Hf O Hf Hf Hf O O O O O O Hf Hf Hf O O O Hf Hf Hf O O O O O Hf O O O O Hf Hf O O Hf O Hf O O O Hf Hf O O O Hf Hf O O Hf O Hf Hf O Hf O Hf O O O O O O O O O O O O O O O Ta Li O Ta Li O O O O O O Ta O Ta Li O Li", "tags": "00011101010000001100100100011011000111101101111110000000010110110001011022212212211211211212211211212222111122221212121212111122212211111111222211111111111111111111", "positions_angstrom": [[7.484, 8.54, 6.381], [7.099, 0.85, 6.37], [1.597, 6.34, 6.039], [5.54, 0.53, 12.021], [5.66, 3.881, 12.226], [8.255, 9.967, 11.538], [4.735, 9.194, 9.048], [1.468, 7.964, 11.275], [6.748, 2.186, 5.503], [0.187, 0.538, 11.12], [2.865, 2.581, 6.506], [6.34, 3.605, 7.614], [8.898, 7.745, 6.428], [1.711, 3.65, 6.069], [1.023, 4.974, 6.68], [5.766, 0.5, 7.269], [3.48, 5.292, 12.573], [8.037, 4.652, 11.975], [5.43, 6.338, 6.145], [4.28, 2.982, 5.866], [7.294, 2.316, 10.811], [6.027, 9.98, 8.52], [9.657, 0.68, 8.2], [9.967, 2.938, 11.678], [5.428, 6.012, 7.76], [2.886, 7.628, 7.996], [1.308, 4.886, 8.282], [4.084, 3.934, 11.975], [1.624, 6.512, 10.433], [9.919, 5.189, 6.489], [6.668, 0.204, 9.788], [10.178, 5.25, 13.098], [6.574, 5.019, 8.397], [10.076, 2.051, 8.994], [5.82, 3.424, 6.073], [1.597, 2.717, 10.337], [7.045, 0.73, 11.353], [3.589, 2.506, 12.583], [3.633, 5.971, 14.096], [6.456, 7.503, 5.715], [3.667, 1.192, 10.391], [9.99, 5.096, 10.314], [7.07, 8.876, 7.929], [3.601, 9.459, 16.005], [6.899, 3.813, 11.217], [6.461, 4.756, 9.951], [9.634, 4.515, 11.797], [4.036, 1.03, 11.995], [9.655, 9.816, 10.759], [3.097, 2.569, 8.105], [2.08, 8.963, 5.91], [1.762, 10.338, 6.74], [2.645, 7.499, 6.391], [8.332, 1.097, 7.39], [2.472, 10.2, 8.184], [7.482, 9.965, 5.569], [10.321, 6.966, 8.439], [2.515, 8.832, 10.388], [4.007, 6.961, 5.702], [0.542, 5.867, 9.399], [9.712, 5.648, 19.136], [2.395, 1.121, 5.985], [9.446, 9.917, 9.168], [3.788, 3.899, 10.32], [0.201, 0.15, 7.069], [9.241, 6.435, 7.318], [7.943, 5.784, 8.009], [0.161, 2.052, 10.534], [3.154, 8.936, 8.918], [10.395, 8.416, 11.126], [3.049, 2.527, 9.71], [5.884, 4.93, 5.417], [5.682, 4.199, 21.566], [5.684, 7.7, 21.56], [8.209, 0.706, 21.761], [0.262, 7.334, 19.325], [8.206, 7.704, 21.758], [4.425, 0.7, 23.144], [7.964, 0.702, 19.262], [9.675, 4.202, 23.156], [2.955, 7.696, 21.751], [1.595, 9.348, 19.792], [4.704, 6.032, 19.03], [0.434, 0.712, 21.562], [2.297, 5.616, 14.891], [6.413, 9.853, 15.163], [4.426, 4.198, 23.149], [1.608, 4.079, 15.919], [3.226, 2.387, 18.117], [5.715, 2.452, 23.524], [1.585, 5.819, 19.988], [0.431, 4.2, 21.573], [9.675, 7.703, 23.145], [5.5, 9.935, 17.015], [0.289, 4.072, 19.475], [3.276, 2.446, 23.578], [2.152, 0.664, 17.994], [6.846, 9.544, 19.901], [0.467, 9.454, 23.507], [4.423, 8.882, 18.578], [1.843, 9.45, 22.039], [0.433, 7.698, 21.562], [2.959, 0.703, 21.753], [3.276, 9.448, 23.565], [7.6, 1.199, 12.997], [0.544, 0.739, 19.377], [5.849, 4.364, 19.443], [7.359, 4.422, 15.009], [8.525, 5.958, 23.577], [9.678, 0.704, 23.147], [5.686, 0.71, 21.564], [1.839, 2.45, 22.052], [1.755, 7.42, 17.91], [5.714, 9.451, 23.511], [6.922, 2.403, 19.915], [7.091, 5.952, 22.049], [9.004, 5.434, 14.76], [8.206, 4.203, 21.77], [9.606, 8.06, 17.808], [3.276, 5.953, 23.575], [5.932, 7.616, 19.374], [7.094, 9.454, 22.048], [10.316, 0.373, 17.312], [9.019, 10.005, 14.948], [8.346, 8.68, 16.562], [1.72, 2.401, 19.927], [4.424, 7.697, 23.139], [1.839, 5.947, 22.052], [8.528, 9.453, 23.576], [2.603, 9.167, 17.99], [0.465, 5.954, 23.523], [7.091, 2.454, 22.054], [4.287, 3.138, 19.519], [8.57, 7.336, 15.019], [9.467, 10.065, 19.681], [3.737, 3.42, 16.386], [7.04, 6.004, 19.961], [6.004, 2.05, 15.287], [1.241, 2.2, 15.342], [9.658, 2.282, 19.228], [8.527, 2.452, 23.583], [5.715, 5.951, 23.516], [0.467, 2.45, 23.526], [2.955, 4.199, 21.767], [4.801, 1.046, 17.898], [1.662, 3.942, 17.897], [6.286, 4.117, 17.495], [7.48, 0.927, 14.783], [2.886, 5.953, 18.684], [1.189, 9.806, 14.904], [5.703, 3.855, 15.79], [3.372, 5.62, 9.316], [3.9, 7.566, 14.086], [3.269, 10.479, 12.975], [7.501, 0.152, 17.343], [10.28, 4.8, 16.026], [6.61, 8.127, 17.452], [4.897, 5.261, 14.777], [2.804, 9.154, 14.209], [1.794, 8.094, 12.818], [0.01, 0.778, 15.589], [5.174, 1.399, 19.893], [9.008, 1.97, 15.332], [8.769, 8.69, 13.604]]}, "structure_after_r2SCAN": {"cell_angstrom": [10.5, 10.5, 29.0], "elements": "Si Si O O O O O Si O O Si O O O Si O O O Si O O Si Si O O O O Si O O O O Si O Si O Si O Si O O O O O Si O Si Si Si O O Si Si O O O O O O Si O O O O O Si O Si Si O Si O O O O Hf O Hf Hf Hf O O O O O O Hf Hf Hf O O O Hf Hf Hf O O O O O Hf O O O O Hf Hf O O Hf O Hf O O O Hf Hf O O O Hf Hf O O Hf O Hf Hf O Hf O Hf O O O O O O O O O O O O O O O Ta Li O Ta Li O O O O O O Ta O Ta Li O Li", "tags": "00011101010000001100100100011011000111101101111110000000010110110001011022212212211211211212211211212222111122221212121212111122212211111111222211111111111111111111", "positions_angstrom": [[7.484, 8.54, 6.381], [7.099, 0.85, 6.37], [1.597, 6.34, 6.039], [5.619, 0.572, 12.028], [5.775, 3.715, 12.222], [8.233, 9.93, 11.496], [4.735, 9.194, 9.048], [1.454, 7.954, 11.28], [6.748, 2.186, 5.503], [0.178, 0.52, 11.116], [2.865, 2.581, 6.506], [6.34, 3.605, 7.614], [8.898, 7.745, 6.428], [1.711, 3.65, 6.069], [1.023, 4.974, 6.68], [5.766, 0.5, 7.269], [3.695, 5.287, 12.397], [8.1, 4.657, 11.867], [5.43, 6.338, 6.145], [4.28, 2.982, 5.866], [7.376, 2.313, 10.669], [6.027, 9.98, 8.52], [9.657, 0.68, 8.2], [10.027, 2.925, 11.675], [5.428, 6.012, 7.76], [2.886, 7.628, 7.996], [1.308, 4.886, 8.282], [4.21, 3.828, 11.954], [1.617, 6.497, 10.46], [9.919, 5.189, 6.489], [6.67, 0.202, 9.777], [10.27, 5.261, 12.988], [6.574, 5.019, 8.397], [10.076, 2.051, 8.994], [5.82, 3.424, 6.073], [1.64, 2.654, 10.334], [7.11, 0.758, 11.324], [3.629, 2.464, 12.592], [3.874, 5.989, 13.934], [6.456, 7.503, 5.715], [3.744, 1.181, 10.355], [10.02, 5.045, 10.233], [7.07, 8.876, 7.929], [3.968, 9.442, 15.715], [6.97, 3.781, 11.155], [6.439, 4.761, 9.952], [9.694, 4.501, 11.725], [4.099, 1.006, 11.954], [9.65, 9.796, 10.756], [3.097, 2.569, 8.105], [2.08, 8.963, 5.91], [1.762, 10.338, 6.74], [2.645, 7.499, 6.391], [8.332, 1.097, 7.39], [2.472, 10.2, 8.184], [7.482, 9.965, 5.569], [10.321, 6.966, 8.439], [2.517, 8.807, 10.386], [4.007, 6.961, 5.702], [0.573, 5.864, 9.373], [10.09, 5.706, 18.906], [2.395, 1.121, 5.985], [9.449, 9.915, 9.161], [3.853, 3.843, 10.328], [0.201, 0.15, 7.069], [9.241, 6.435, 7.318], [7.943, 5.784, 8.009], [0.187, 2.03, 10.526], [3.154, 8.936, 8.918], [10.402, 8.406, 11.099], [3.092, 2.513, 9.698], [5.884, 4.93, 5.417], [6.114, 4.235, 21.29], [6.116, 7.735, 21.284], [8.641, 0.741, 21.484], [0.633, 7.383, 19.086], [8.638, 7.74, 21.481], [4.857, 0.735, 22.868], [8.363, 0.7, 18.972], [10.107, 4.237, 22.879], [3.387, 7.732, 21.474], [2.064, 9.478, 19.543], [5.075, 6.014, 18.808], [0.866, 0.748, 21.286], [2.537, 5.613, 14.706], [6.796, 9.766, 14.879], [4.858, 4.233, 22.873], [1.835, 4.049, 15.701], [3.492, 2.367, 17.895], [6.147, 2.487, 23.247], [1.981, 5.877, 19.69], [0.863, 4.235, 21.296], [10.107, 7.738, 22.868], [5.826, 9.847, 16.767], [0.649, 4.127, 19.24], [3.708, 2.481, 23.302], [2.222, 0.721, 17.518], [7.229, 9.578, 19.592], [0.899, 9.49, 23.23], [4.775, 8.755, 18.274], [2.275, 9.486, 21.763], [0.865, 7.734, 21.286], [3.391, 0.738, 21.477], [3.708, 9.483, 23.288], [7.757, 1.285, 12.867], [0.866, 0.769, 19.154], [6.218, 4.371, 19.192], [7.589, 4.329, 14.725], [8.957, 5.993, 23.301], [10.11, 0.739, 22.871], [6.118, 0.745, 21.288], [2.271, 2.485, 21.776], [2.106, 7.571, 17.645], [6.146, 9.486, 23.235], [7.32, 2.393, 19.601], [7.523, 5.988, 21.773], [9.189, 5.428, 14.685], [8.638, 4.238, 21.493], [9.967, 8.052, 17.565], [3.708, 5.988, 23.299], [6.303, 7.609, 19.139], [7.526, 9.49, 21.771], [10.26, 0.487, 17.225], [9.329, 10.051, 14.738], [8.716, 8.699, 16.346], [2.143, 2.4, 19.629], [4.856, 7.732, 22.863], [2.271, 5.982, 21.775], [8.96, 9.488, 23.299], [2.98, 9.293, 17.743], [0.897, 5.99, 23.247], [7.523, 2.489, 21.778], [4.695, 3.096, 19.189], [8.711, 7.323, 14.861], [9.85, 10.04, 19.515], [4.011, 3.381, 16.136], [7.434, 6.013, 19.672], [6.216, 1.975, 15.19], [1.465, 2.19, 15.115], [10.035, 2.348, 19.089], [8.959, 2.488, 23.307], [6.147, 5.986, 23.24], [0.899, 2.485, 23.25], [3.387, 4.234, 21.49], [4.87, 0.818, 17.716], [1.981, 3.95, 17.647], [6.622, 4.149, 17.217], [7.755, 0.964, 14.665], [3.276, 6.125, 18.401], [1.436, 9.704, 15.01], [5.936, 3.821, 15.58], [3.384, 5.774, 10.339], [4.112, 7.571, 13.819], [3.279, 10.415, 12.818], [7.715, 0.207, 17.033], [10.525, 4.776, 15.88], [6.99, 8.131, 17.219], [5.149, 5.284, 14.58], [2.953, 9.1, 14.099], [1.824, 8.021, 12.81], [0.273, 0.771, 15.519], [5.551, 1.378, 19.611], [9.298, 1.986, 15.147], [8.261, 8.74, 13.611]]}, "run_times": ["melt and quench of 2 cells with the learned potential PET-MAD, 64 runs (164 atoms): 1,994 to 6,087 s each on 4 vCPUs (AMD EPYC, Intel Xeon).", "r²SCAN relaxation, 128 runs (164 atoms): 133 to 857 s each on 16 vCPUs (AMD EPYC, Intel Xeon).", "HSE06 single point, 4 runs (164 atoms): 592 to 781 s each on 16 vCPUs (AMD EPYC, Intel Xeon)."]}